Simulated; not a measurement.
{"film": "amorphous In–Ga oxide (In:Ga = 2:1)", "defect": "one or two trapped holes", "series": "Trapped holes in amorphous In–Ga oxide (In:Ga = 2:1), from site to site", "method": "Plane-wave PAW DFT in our DFT code, at the one k-point (¼, ¼, ¼) and at the film's own fixed lattice. r²SCAN found the structures, with the middle of a smooth cutoff at 330 eV in the searches and then at 540 eV. HSE06, DD-PBE0 and HISS are single points at those structures, at 510 eV. DD-PBE0 has 1/ε∞ = 0.259 of exact exchange, by the film's calculated ε∞, and HISS is a double range-separated hybrid. An even number of electrons was relaxed without spin, and then tested for a lower magnetic state in r²SCAN, but not in the hybrids. \"HSE06, relaxed\" is no single point, but has each structure converged again in HSE06. At each charge DFT relaxed starting structures about the site. Where a first round of those gave a form of the wanted sort, with an even number of electrons, a learned potential proposed more. The lowest form of that sort was taken, which needn't be the lowest in the cell. Where hops were searched, it then settled, step by step, into any lower minimum that it reaches with its charge kept, either over less than 0.2 eV or, if that minimum is no hop away, by a way no higher than its lowest hop. The film wasn't annealed about it. No atom comes or goes, and charge 0 is the perfect film. At +2 two O are bonded, as a peroxide. The first starts lay within about 3.5 Å of the chosen O, and were followed wherever they relaxed to. At +1 one hole is trapped, within 4.2 Å of the chosen O, and may lie on other atoms. A single hole counts as trapped if two atoms have at least 0.45 of its spin in r²SCAN, by Hirshfeld's moments. r²SCAN tends to spread a hole, and to distort the film too little about it. It may find none where a hybrid would, and the hybrids' single points may bind one too weakly. That, or a missed form, would make the correlation energy U too low. So a hole was also relaxed in HSE06 directly, with the metals pushed back from one O near the defect, and the spin set there. It began from r²SCAN's lowest minimum, or from the form with no hole, and r²SCAN's starts may include its result. In \"HSE06, relaxed\", levels and comparisons between sites take the lower of the two forms, unless that hole went over 4.2 Å away. Where it's over 0.1 eV the lower, those comparisons leave out the other methods' values that involve this charge, as a film's means always do. They leave out those values in every method where HSE06's hole didn't stay at the defect, and r²SCAN's lies over 0.2 eV above one that spread or went elsewhere. A formation energy has the Fermi level at the same method's conduction edge and has Kumagai and Oba's correction for a charge's images. A level (q/q′) is the Fermi level at which those charges' lowest forms tie. Unless they say otherwise, levels are counted from the same method's conduction edge in the perfect cell, with its atoms at rest, so a positive one is in the band. The valence edge is that cell's highest filled level, and a level under it means that the holes would rather be in the band. Two charges' forms may lie at different places, and what is calculated from both then includes the energy of that move. The edges are from a 2×2×2 mesh through Γ. Electrons that spread over more than a quarter of the atoms are the band's, and give no value. Atoms' charges and spins, lengths and harmonic wavenumbers are r²SCAN's, the last with all but the defect's own atoms held. A free energy adds the ideal gases, those atoms' modes and an O₂'s spin states, less the chosen O's three modes for each O of the film that those atoms include or replace, and no other change in the film's vibrations or edges. To see whether the glass itself had relaxed, each of r²SCAN's forms was undone and relaxed, which can miss a gain. A form one hop away wasn't, and may include one. It's the end of a hop that was recorded, and others may end lower. In, Ga and Zn count as bonded to O, F or N within 2.65, 2.35 and 2.5 Å, and to Cl within 0.35 more. Two anions are bonded within 2.1 Å, or 2.3 with Cl. A metal's count of O leaves out an added O₂. Its bond to O is broken or made if it passes that length by 0.15 Å on both sides. Coordinates are in Å from the middle of the defect's anions, or from the O that has most of a lone hole, as are a form's distances to the chosen site and to other forms. The film's change leaves out any atom that is added or taken out, with its bonds.", "film's_making": "The film is modelled by 8 cubic, periodic and stoichiometric cells of 180 atoms, with no surface and no hydrogen of their own. A learned potential cooled each from a melt, at 10 K/ps from 1,900 to 700 K, at no pressure. r²SCAN relaxed the cells to zero pressure, though a cube keeps a shear stress of about 1 GPa, and aged them: it put a vacancy (neutral, and +2) or a proton at each O, or a hydride beside each metal atom, relaxed, undid that and relaxed again, and kept any form that was over 0.04 eV lower with no O–O or metal–metal bond. A wider search can still find lower ones. A sputtered or ALD film isn't made so, and its structure may differ.", "known_errors": "At 30 sites of ten such defects in three compositions, r²SCAN's search was repeated with up to twice the starts and other random shakes. Of their 55 forms, 51 kept their energy within 0.05 eV. The other four differed by 0.3 to 0.5 eV (20 to 35% of r²SCAN's mean gap), two each way, so a search can miss a lower form. In cells four times as large, relaxed again in r²SCAN at the lower cutoff and with no new search, 55 formation energies moved by 0.13 eV, and 39 levels by 0.12 (root mean squares; both about 9% of that gap). Those of charged added O, of two holes and of two trapped electrons moved by up to 0.5. One lone hole spread further there. At the same structures, 16 r²SCAN levels differed in VASP by 0.04 eV, and 47 formation energies by 0.08 (root mean squares; 3 and 6% of that gap). From each method's conduction edge, 27 two-electron levels of added O, and of N, F or Cl in an O's place, lay on average 0.60 eV higher in r²SCAN than in the RPA with G₀W₀'s edge, and 0.42 higher in HSE06 (20 and 14% of G₀W₀'s gap). DD-PBE0's and HISS's differed from the RPA's by 2 and 4% of it (root mean squares).", "lab_check": "No energy or level of this defect in an amorphous film was compared with a measurement, so those and their trends with composition are unchecked. We found no sound measured energy of a peroxide of In, Ga or Zn. In crystals, the enthalpies of making Li₂O₂, SrO₂ and BaO₂ from their metals' oxides and O₂ were compared with measured ones, at 298 K and with r²SCAN's harmonic modes. HSE06's were too high by 0.29 eV for each added O (a root mean square; 49% of their size), which misses our bar of 0.2 eV, DD-PBE0's by 49%, HISS's by 41% and r²SCAN's by 27%. HSE06's changes between metals were off by 17% of the measured changes, within our bar of 50%. In crystalline β-Ga₂O₃ a spin resonance is put down to a hole that traps itself on one O, though that is disputed. r²SCAN's search found none there, which is a miss. HSE06's direct relaxation was added after that, and so doesn't count, but traps one, with its level 0.14 eV (3% of the gap) over the valence edge. HSE06's gap of amorphous InGaZnO₄ is 21% under measured ones, and DD-PBE0's and HISS's are 8 to 9% over.", "cell": {"atoms": "In48 Ga24 O108", "side_Å": 13.15, "film's_density_g/cm³": 6.44}, "site": "cell 2, site 172, an O that was chosen for having the largest share of its cell's highest filled level in r²SCAN", "that_O_in_the_perfect_film": {"its_metals_(and_how_many_O_each_has)": "In at 2.02 Å (6 O), In at 2.07 Å (5 O), In at 2.14 Å (6 O)", "Bader_charge_e": -1.27, "electron's_potential_energy_over_the_mean_at_O_eV": 0.44, "atoms_within_3.5_Å_of_it_xyz": "O 0.00 0.00 0.00; In -1.03 1.26 1.21; In 0.68 0.07 -1.95; In 0.86 -1.89 0.52; O 0.24 -2.03 -1.67; O 2.13 -0.70 1.88; O -0.04 2.95 0.39; O 2.77 -0.24 -1.16; O -1.45 -2.69 0.67; O -1.20 0.22 -2.94; O 0.24 1.33 2.97; O -2.80 0.22 1.70; Ga -2.69 0.75 -1.92"}, "cell's_gap_eV": {"r²SCAN": 1.54, "HSE06": 2.53, "DD-PBE0": 3.31, "HISS": 3.49, "HSE06, relaxed": 2.58}, "calculated_static_permittivity_in_the_correction": 14.8, "charges": [{"charge": "+2", "starting_structures": "47", "it_is": "a peroxide ion", "bonds": ["O–O at 1.477 Å"], "its_anions": [{"atom": "O", "its_metals_(and_how_many_O_each_has)": "In at 2.12 Å (4 O), In at 2.32 Å (6 O)", "Bader_charge_e": -0.67}, {"atom": "O", "its_metals_(and_how_many_O_each_has)": "In at 2.14 Å (5 O), In at 2.19 Å (6 O)", "Bader_charge_e": -0.71}], "from_the_chosen_site_Å": 0.84, "film's_change": {"furthest_move": "O by 1.22 Å", "move_over_0.5_Å": "3 O and 3 In", "bonds_broken": "8 In–O", "bonds_made": "4 In–O"}, "atoms_within_3.5_Å_xyz": "O 0.03 -0.72 -0.16; O -0.03 0.72 0.16; In 0.64 1.50 -1.73; In 1.24 -1.62 1.32; In -1.54 -1.43 -1.71; In -0.98 1.75 1.84; O -1.19 0.66 -2.37; O 2.97 0.14 -0.50; O -3.00 -0.41 -0.57; O -1.53 -2.32 1.38; Ga -2.59 1.24 -1.19; O 2.22 -0.19 2.48", "its_own_atoms'_wavenumbers_cm⁻¹": [877, 520, 476, 264, 202, 182], "formation_energy_eV": {"r²SCAN": 2.65, "HSE06": 2.81, "DD-PBE0": 3.5, "HISS": 3.71, "HSE06, relaxed": 2.88}, "of_which_the_images'_correction_in_r²SCAN_eV": 0.38}, {"charge": "+1", "starting_structures": "11, of which 2 trapped their charge on other atoms", "atoms_with_at_least_0.1_of_the_hole's_spin": [{"atom": "O", "its_metals_(and_how_many_O_each_has)": "In at 2.15 Å (6 O), In at 2.25 Å (6 O), In at 2.29 Å (6 O), In at 2.63 Å (7 O)", "Bader_charge_e": -0.94, "spin": 0.59}, {"atom": "O", "its_metals_(and_how_many_O_each_has)": "In at 2.08 Å (5 O), In at 2.10 Å (6 O), In at 2.17 Å (6 O)", "Bader_charge_e": -1.13, "spin": 0.26, "from_the_first_Å": 2.34}], "from_the_chosen_site_Å": 2.4, "film's_change": {"furthest_move": "In by 0.47 Å", "bonds_broken": "1 In–O", "bonds_made": "2 In–O"}, "atoms_within_3.5_Å_xyz": "O 0.00 0.00 0.00; In -1.93 -0.18 -0.94; In 0.70 -0.12 2.14; In 0.54 2.19 -0.37; O -0.22 1.76 1.53; In 0.99 -2.33 -0.68; O 2.22 -1.11 1.01; O -1.37 2.05 -1.30; O -0.82 -1.69 -2.06; O -1.68 -0.87 2.23; O 2.24 -0.98 -1.69; O 2.57 1.54 0.36; O -0.38 -3.13 0.59; Ga 3.24 -0.08 -0.40; O -2.85 -1.82 -0.09; O -3.35 0.95 0.24", "formation_energy_eV": {"r²SCAN": 1.48, "HSE06": 1.9, "DD-PBE0": 2.25, "HISS": 2.52, "HSE06, relaxed": 1.94}, "of_which_the_images'_correction_in_r²SCAN_eV": 0.1, "the_hole_as_it_relaxed_in_HSE06_directly,_with_that_method's_lengths_and_spins": {"atoms_with_at_least_0.1_of_the_hole's_spin": [{"atom": "O", "its_metals_(and_how_many_O_each_has)": "In at 2.15 Å (6 O), In at 2.24 Å (5 O), In at 2.30 Å (6 O)", "spin": 0.69}, {"atom": "O", "its_metals_(and_how_many_O_each_has)": "In at 2.07 Å (5 O), In at 2.10 Å (6 O), In at 2.16 Å (5 O)", "spin": 0.22, "from_the_first_Å": 2.28}], "from_the_chosen_site_Å": 2.33, "from_the_other_charges'_forms_Å": {"+2": 1.6}, "film's_change": {"furthest_move": "In by 0.46 Å", "bonds_broken": "3 In–O", "bonds_made": "3 In–O"}, "formation_energy_eV": {"HSE06, relaxed": 1.94}}}], "between_the_charges'_forms_in_r²SCAN_Å": {"+2 and +1": 1.6}, "levels_from_the_conduction_edge_eV": {"(+2/0)": {"r²SCAN": -1.33, "HSE06": -1.4, "DD-PBE0": -1.75, "HISS": -1.86, "HSE06, relaxed": -1.44}, "(+2/+1)": {"r²SCAN": -1.18, "HSE06": -0.91, "DD-PBE0": -1.24, "HISS": -1.19, "HSE06, relaxed": -0.94}, "(+1/0)": {"r²SCAN": -1.48, "HSE06": -1.9, "DD-PBE0": -2.25, "HISS": -2.52, "HSE06, relaxed": -1.94}}, "those_levels_over_the_valence_edge_eV": {"(+2/0)": {"r²SCAN": 0.21, "HSE06": 1.13, "DD-PBE0": 1.56, "HISS": 1.64, "HSE06, relaxed": 1.14}, "(+2/+1)": {"r²SCAN": 0.36, "HSE06": 1.62, "DD-PBE0": 2.07, "HISS": 2.3, "HSE06, relaxed": 1.65}, "(+1/0)": {"r²SCAN": 0.06, "HSE06": 0.63, "DD-PBE0": 1.06, "HISS": 0.97, "HSE06, relaxed": 0.64}}, "correlation_energy_U,_the_second_electron's_level_less_the_first's_eV": {"r²SCAN": -0.3, "HSE06": -0.99, "DD-PBE0": -1.01, "HISS": -1.33, "HSE06, relaxed": -1.0}, "note_on_the_runs": "A run of rough relaxations has up to four, with the time of all and the steps of the longest.", "run_times": ["rough r²SCAN relaxations of a search, in our DFT code, 31 runs (180 atoms): 108 to 3,185 s each on 4 vCPUs (AMD EPYC, Intel Xeon).", "relaxations with a learned potential, and not DFT (180 atoms): 7 s on one shared H100.", "r²SCAN relaxation and single point, in our DFT code, 5 runs (180 atoms): 272 to 467 s each on 8 vCPUs (AMD EPYC, Intel Xeon).", "single points in HSE06, DD-PBE0, HISS, with the search for lower states, in our DFT code, 2 runs (180 atoms): 44 to 105 s each on one H100.", "HSE06 relaxation and single point, in our DFT code, 3 runs (180 atoms): 30 to 56 s each on one H100.", "r²SCAN force constants by finite differences, in our DFT code, 2 runs (180 atoms): 380 to 671 s each on 8 vCPUs (AMD EPYC, Intel Xeon).", "rough r²SCAN relaxations of a search, in our DFT code (180 atoms): 46 s on 8 vCPUs (AMD EPYC).", "single points in HSE06, DD-PBE0, HISS, with the search for lower states, in our DFT code (180 atoms): 37 s on one H200.", "HSE06 relaxation and single point, in our DFT code (180 atoms): 24 s on one H200.", "single points in r²SCAN, HSE06, DD-PBE0, HISS, with the search for lower states, in our DFT code (180 atoms): 130 s on one H200.", "single points in HSE06, with the search for lower states, in our DFT code (180 atoms): 37 s on one H200."]}